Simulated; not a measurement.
{"formula": "MgCrO4", "space_group": "C2/m", "property": "Seebeck coefficient against doping and temperature", "of": {"carriers": "holes"}, "method": {"name": "Boltzmann equation at a constant relaxation time, on HSE06's bands with spin–orbit coupling, as our own script fitted them to its levels and r²SCAN's", "program": "The DFT code and BoltzTraP2 26.3.1", "known_error": "In our only tests with gaps over 1 eV in r²SCAN, on three oxides and TiCoSb, whose gaps reach 2.2 eV, it fell short of all 14 measured coefficients, typically by a third."}, "notes": ["BoltzTraP2 interpolated the bands from 83 k-points that symmetry leaves distinct, and misses further points near the edges by about 2 meV.", "Each mass is that of one parabolic band with as many holes and the same conductivity or Seebeck coefficient.", "The values without an axis are for grains of all orientations side by side. In so low a symmetry the axes are the conductivity's principal ones, which are found anew at each doping and temperature.", "While one sign of carrier conducts, the coefficient depends on how the relaxation time changes with energy, and not on its length. The second set of values has scattering in proportion to the density of states, which in doped crystals missed measurements by more, nearly always falling short, and sometimes had the wrong sign.", "Doping only moves the Fermi level in the static crystal's bands, which is crude at 10²¹ per cm³. Phonon drag and polarons are left out, and whether the crystal can be so doped or so heated isn't calculated.", "The remaining notes are on the crystal's structure and ground state.", "A real form can lie above another if it is made at high pressure or temperature. DFT can also misrank two forms, as r²SCAN puts rutile above anatase, and hcp Co above bcc.", "In a chromate or an alkali metal's vanadate, the gap in r²SCAN can be too wide, as four were by 15 to 23% in our tests."], "caution": "Some of these results are doubtful; see the notes after them.", "values": {"net_doping_per_cm3": [1e+18, 1e+19, 1e+20, 1e+21], "seebeck_coefficient_microvolt_per_K": {"300 K": [763, 565, 366, 166], "600 K": [802, 603, 405, 203], "900 K": [831, 633, 434, 235]}, "seebeck_coefficient_with_scattering_by_density_of_states_microvolt_per_K": {"300 K": [742, 544, 347, 155], "600 K": [792, 594, 395, 195], "900 K": [822, 624, 425, 226]}, "seebeck_coefficient_by_axis_microvolt_per_K": {"best conducting": {"300 K": [765, 567, 368, 164], "600 K": [790, 592, 393, 188], "900 K": [812, 613, 414, 213]}, "second": {"300 K": [745, 546, 348, 156], "600 K": [812, 613, 415, 220], "900 K": [852, 654, 455, 260]}, "third": {"300 K": [803, 605, 406, 204], "600 K": [852, 654, 455, 254], "900 K": [882, 684, 485, 285]}}, "conductivity_over_relaxation_time_1e18_per_ohm_m_s": {"300 K": [0.0046, 0.046, 0.46, 4.4], "600 K": [0.0035, 0.035, 0.35, 3.3], "900 K": [0.0027, 0.027, 0.27, 2.6]}, "conductivity_over_relaxation_time_by_axis_1e18_per_ohm_m_s": {"best conducting": {"300 K": [0.0096, 0.096, 0.96, 9.4], "600 K": [0.0071, 0.071, 0.7, 6.5], "900 K": [0.0051, 0.051, 0.5, 4.6]}, "second": {"300 K": [0.0031, 0.031, 0.31, 2.8], "600 K": [0.0023, 0.023, 0.23, 2.2], "900 K": [0.0019, 0.019, 0.19, 1.9]}, "third": {"300 K": [0.0011, 0.011, 0.11, 1.1], "600 K": [0.0012, 0.012, 0.12, 1.2], "900 K": [0.0012, 0.012, 0.12, 1.2]}}, "fermi_level_below_the_valence_band_top_eV": {"300 K": [-0.17, -0.11, -0.05, 0.02], "600 K": [-0.39, -0.27, -0.15, -0.02], "900 K": [-0.63, -0.45, -0.27, -0.08]}, "conductivity_mass_in_electron_masses": {"300 K": [6.1, 6.1, 6.1, 6.4], "600 K": [8.0, 8.0, 8.1, 8.6], "900 K": [10, 10, 10, 11]}, "seebeck_mass_in_electron_masses": {"300 K": [8.1, 8.1, 8.0, 7.1], "600 K": [5.4, 5.4, 5.4, 4.9], "900 K": [4.6, 4.6, 4.5, 4.3]}, "highest_power_factor_over_relaxation_time_1e10_W_per_m_K2_s": {"300 K": 12, "600 K": 14, "900 K": 14}, "doping_at_that_power_factor_per_cm3": {"300 K": 8e+20, "600 K": 1e+21, "900 K": 1e+21}, "seebeck_coefficient_at_that_power_factor_microvolt_per_K": {"300 K": 183, "600 K": 203, "900 K": 235}, "gap_of_these_bands_eV": 3.78}, "structure": {"cell": {"a": 9.92, "b": 9.125, "c": 6.743, "beta": 103.89}, "sites": [["Mg", "4g", 0, 0.1806, 0], ["Mg", "4i", 0.2043, 0, 0.3641], ["Cr", "4h", 0, 0.2551, 0.5], ["Cr", "4i", 0.2754, 0, 0.9108], ["O", "4i", 0.143, 0, 0.0373], ["O", "4i", 0.2135, 0, 0.6667], ["O", "8j", 0.0441, 0.1556, 0.3167], ["O", "8j", 0.133, 0.3533, 0.6038], ["O", "8j", 0.136, 0.3524, 0.0233]], "relaxed_in": "r²SCAN", "starting_structure": "a calculated one from the Materials Project"}, "ground_state": {"method": "r²SCAN", "program": "dft", "energy_above_hull_meV_per_atom": 14, "magnetic_order": "none"}, "notes_on_the_results": {"notes": ["The holes are so heavy that they may hop rather than move in bands, which the calculation assumes.", "The bands are r²SCAN's, corrected by a fit to HSE06's own levels at 36 k-points. Near the edges the fit misses a point that is left out of it by about 3 meV, on average.", "The bands have a gap of 3.78 eV, against a gap of 2.64 eV in r²SCAN with spin–orbit coupling.", "Within 0.3 eV of their top, the valence bands have maxima at Γ (one valley), at the zone-boundary point k = (1, 0, −0.5) (one valley, 0.02 eV lower), at the zone-boundary point k = (1, 0, −0.5) (one valley, 0.06 eV lower), at a point near k = (0.13, 0.67, 0.4) (one valley, 0.20 eV lower) and further off at other points. Here k is in the reciprocal axes of the conventional cell. Valleys with a barrier of under 15 meV between them count as one.", "The highest power factor is sought among the dopings of 10¹⁷ to 10²¹ per cm³ that give the coefficient the carriers' own sign, and leave the Fermi level within 0.5 eV of the gap. At 600 and 900 K it is still rising at one of those limits.", "The remaining notes are on the crystal's structure and ground state.", "The crystal lies 14 meV per atom above another structure of this formula, one from the Materials Project in space group Cmcm."]}, "run_times": {"this_property": ["r²SCAN+SOC single point with band energies, 4 runs (24 atoms, 36 k-points): from 16 s (bands at 6 k-points) to 33 s (bands at 44 k-points) on 16 vCPUs (AMD EPYC), summing to 1.7 min.", "Gaussian-process model of a hybrid's correction to the bands, 3 runs: 1 to 2 s each on 4 vCPUs (AMD EPYC), summing to 4 s.", "HSE06+SOC single point with band energies, 3 runs (24 atoms, 12 k-points, light settings): from 73 s (bands at 9 k-points) to 92 s (bands at 12 k-points) on 32 vCPUs (AMD EPYC), summing to 4.0 min.", "BoltzTraP2, band interpolation and Boltzmann transport (24 atoms, 19 bands, 83 irreducible k-points): 4 s on 4 vCPUs (AMD EPYC).", "BoltzTraP2, band interpolation and search for valleys (24 atoms, 19 bands, 83 irreducible k-points): 2 s on 4 vCPUs (AMD EPYC).", "Together these used 2.6 vCPU-hours."]}}